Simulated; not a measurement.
{"formula": "AgCl4F", "space_group": "C2/c", "property": "relaxed structure and formation energy", "method": {"name": "r²SCAN+rVV10", "program": "dft", "known_error": "On layered crystals in our tests, it missed measured formation enthalpies by 0.08 eV per atom and volumes by 1.9% on average. Its competing phases and elements may have used any of our builds. Put on one zero, their energies agreed within 0.13 meV per atom in nine of ten, but about one magnetic run in fifty ended in another state."}, "notes": ["DFT took every step of the relaxation. No distortion of lower symmetry was looked for, except any that an order of spins or orbitals brings, so the crystal may be unstable against one.", "The hull is built from a list of measured and predicted phases of these elements, in the same method. Most of those were relaxed by a learned potential and then loosely by DFT, which in a few left the potential's cell as it was.", "In our tests the cohesive energies of 22 transition metals missed by 0.4 eV per atom on average, and a compound carries its elements' errors in proportion.", "A label such as Cl1 counts that element's sites, in the structure's order.", "The formation energy is relative to fcc Ag, Cl₂ molecules and F₂ molecules.", "r²SCAN+rVV10 puts Cu's and Ag's filled d levels too high, so such a compound's gap is typically 1 to 2 eV too narrow, and can close."], "caution": "Some of these results are doubtful; see the notes after them.", "structure": {"cell": {"a": 10.805, "b": 16.992, "c": 3.91, "beta": 124.45}, "sites": [["Ag", "4e", 0, 0.1826, 0.25], ["Cl", "8f", 0.1666, 0.3401, 0.771], ["Cl", "8f", 0.185, 0.084, 0.2288], ["F", "4e", 0, 0.7461, 0.25]], "relaxed_in": "r²SCAN+rVV10", "before_relaxation": {"source": "a calculated one from the Alexandria database", "space_group": "C2/c", "cell": {"a": 11.39, "b": 16.536, "c": 4.251, "beta": 107.99}, "sites": [["Ag", "4e", 0, 0.1927, 0.25], ["Cl", "8f", 0.1591, 0.3346, 0.6944], ["Cl", "8f", 0.1947, 0.1006, 0.3722], ["F", "4e", 0, 0.7418, 0.25]]}}, "values": {"formation_energy_eV_per_atom": -0.445, "energy_above_hull_meV_per_atom": 138, "cohesive_energy_eV_per_atom": 2.0, "band_gap_eV": 1.55, "gap_is_direct": true, "least_direct_gap_eV": 1.55, "density_g_per_cm3": 3.01, "volume_Å3_per_atom": 24.66, "magnetic_order": "none", "dimensions_of_bonding": 2, "is_polar": false, "nearest_neighbours_Å": {"Cl–Cl": 2.06, "Cl–F": 2.29, "Ag–F": 2.3}, "neighbours": {"Ag": "2 F at 2.30 Å (116° apart) and 2 Cl at 2.64 Å [AgF₂Cl₂, with angles of 87, 101, 116 and 136°; 2 more Cl at 3.23 Å]", "Cl1": "1 Cl at 2.06 Å and 1 F at 2.29 Å (Cl–Cl–F 178°)", "Cl2": "1 Cl at 2.06 Å and 1 Ag at 2.64 Å (Cl–Cl–Ag 102°)", "F": "2 Cl at 2.29 Å and 2 Ag at 2.30 Å"}, "shortest_distances_of_other_pairs_Å": {"Ag–Ag": 3.91}, "lowest_mixture_of_other_formulas": [{"formula": "Cl2", "space_group": "Cmce", "share_of_atoms": 0.528, "formation_energy_eV_per_atom": -0.207, "structure_is_from": "the Materials Project"}, {"formula": "AgF2", "space_group": "Pbca", "share_of_atoms": 0.25, "formation_energy_eV_per_atom": -1.343, "structure_is_from": "the Materials Project"}, {"formula": "Ag3Cl5", "space_group": "C2/m", "share_of_atoms": 0.222, "formation_energy_eV_per_atom": -0.621, "structure_is_by_analogy": true}], "energy_above_that_mixture_meV_per_atom": 138}, "notes_on_the_results": {"notes": ["The crystal's relaxation moved far from the starting structure.", "Through its 2 Cl and 2 F, Ag shares corners with 2 Ag (Ag–F–Ag 116°).", "The strongest bonds, judged by their lengths, form layers, and the shortest contact between those is Cl–Cl at 3.46 Å.", "Started from a learned potential's guess instead, DFT relaxes the crystal into another form, which isn't clearly lower.", "Another structure of this formula, one from Alexandria in space group P-1, lies 32 meV per atom below the crystal. That structure has a formation energy of −0.477 eV per atom and 21.8 Å³ per atom, and is listed with 12 atoms in its primitive cell. On its own mesh of k-points, that structure's gap is 1.5 eV in r²SCAN+rVV10.", "No moments survive from a start with parallel spins.", "The band gap is direct, at the zone-boundary point k = (0, 1, 0). Here k is in the reciprocal axes of the conventional cell."]}, "run_times": {"relaxation_and_ground_state": ["The learned potential PET-MAD, first guess at the structure, which DFT may not use (12 atoms): 12 s on 4 vCPUs (AMD EPYC).", "r²SCAN+rVV10 single point, 2 runs (12 atoms, 36 k-points, spin-polarised): 19 to 22 s each on 4 vCPUs (Intel Xeon).", "r²SCAN+rVV10 relaxation, 6 runs (12 atoms): from 9 s (150 k-points, 2 steps) to 23 s (36 k-points, 13 steps) on 16 vCPUs (Intel Xeon), summing to 84 s.", "r²SCAN+rVV10 relaxation (12 atoms, 20 k-points, 2 steps): 14 s on 4 vCPUs (Intel Xeon).", "r²SCAN+rVV10 single point with band energies (12 atoms, 45 k-points, bands at 65 k-points): 13 s on 16 vCPUs (Intel Xeon).", "r²SCAN+rVV10 single point with band energies (12 atoms, 45 k-points, bands at 5 k-points): 15 s on 4 vCPUs (Intel Xeon).", "Together these used 31 vCPU-minutes."]}}